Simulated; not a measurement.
{"formula": "Sr4AgIn3", "space_group": "P4/mmm", "property": "Bader charges", "method": {"name": "r²SCAN, with Bader's analysis of the density", "program": "our DFT code", "known_error": "In our tests on over 100 crystals, our DFT code's and VASP's mean charges of an element differed by 0.01 e in the median, and by about 0.3 e at most, in perchlorates, where our DFT code's match a calculation with all the electrons."}, "notes": ["Sites are numbered by element in the order of the structure's list, and are given only where an element's atoms differ by 0.05 e or more.", "A Bader charge is not an oxidation state: in a salt it's usually smaller, and in an alloy it also counts how the atoms share the space.", "Our own script averages the atoms' charges, and gives any maximum of the density on a bond between two like atoms of a non-metal or metalloid to those atoms.", "Electrons between the atoms, as in an electride, count as an atom's unless the density has a maximum there."], "structure": {"cell": {"a": 3.99, "c": 16.353}, "sites": [["Sr", "2g", 0, 0, 0.1195], ["Sr", "2g", 0, 0, 0.3741], ["Ag", "1c", 0.5, 0.5, 0], ["In", "1d", 0.5, 0.5, 0.5], ["In", "2h", 0.5, 0.5, 0.2476]], "relaxed_in": "r²SCAN", "starting_structure": "a calculated one from the Alexandria database"}, "values": {"mean_charges_e": {"Sr": 1.28, "Ag": -1.27, "In": -1.28}, "charges_of_unlike_sites_e": {"In1": -1.24, "In2": -1.3}, "mean_basin_volumes_Å3": {"Sr": 21.9, "Ag": 39.8, "In": 44.3}}, "ground_state": {"method": "r²SCAN", "program": "our DFT code", "energy_above_hull_meV_per_atom": 39, "magnetic_order": "none"}, "run_times": {"this_property": ["Our DFT code, r²SCAN single point with Bader charges (8 atoms, 324 k-points): 40 s on 4 vCPUs (Intel Xeon)."]}}